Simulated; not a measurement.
{"formula": "NdAlGe2O7", "space_group": "P2_1/c", "property": "lattice thermal conductivity", "of": {"temperature_K": 600}, "method": {"name": "the phonons' Boltzmann equation with three-phonon, four-phonon and isotope scattering, and wave-like tunnelling between branches, on forces from r²SCAN", "program": "Our DFT code, phono3py 4.13 and FourPhonon 1.3, with our own scripts for the force constants", "known_error": "In our test of r²SCAN near 300 K on 44 crystals that are bonded in three dimensions, it lay typically 13% above single crystals' measured values and 50% above polycrystals', and one in ten was off by a factor of 2."}, "notes": ["The crystal is taken as perfectly ordered, and any mixing of its elements on one kind of site, as in a solid solution, would usually lower the conductivity, and greatly if their masses differ widely.", "The conductivity is a mean over directions, for the perfect lattice as it is at 0 K, whether or not that survives to this temperature.", "The force constants were fitted to the forces in 70 randomly displaced supercells, with Born charges found by perturbation theory in our DFT code with r²SCAN.", "The strongest bonds set the cubic forces' share, which says little of a loosely held atom.", "The carriers' medians are weighted by the heat that each mode carries, and that of the free path needn't be the product of the other two. These medians follow whichever modes still carry the heat, so more scattering can raise them.", "Branches are counted from the lowest at each wavevector.", "The phonons' mesh has 105 wavevectors, and a listed mode's share of the heat is that of all its equivalent wavevectors together. The modes nearest Γ also stand for the longer waves that the mesh misses, so their shares, and those of the lowest frequencies, depend on the mesh.", "Tunnelling between branches is in the conductivity, and is left out of the shares of the heat and of the medians.", "The 4f levels of Nd, which scatter phonons and hold heat in a real crystal, are left out.", "An element's sites are numbered in the order in which the structure lists them.", "Wavevectors q are in the reciprocal axes of the conventional cell.", "Our tests of these vibrations against measurement had no crystal with a partly filled 4f shell in the core.", "The remaining notes are on the crystal's structure and ground state.", "Nd is calculated as trivalent, with its 4f electrons held in the core, so their moment and levels are left out. Its PAW file is pslibrary's, regenerated with an added f projector that was set by agreement with VASP.", "The gap in r²SCAN is usually too narrow, but the 4f levels that are left out, above all Pr's and Tb's, can really lie inside a wide gap, and make the real one narrower still."], "values": {"conductivity_W_per_m_K": 3.3, "conductivity_by_axis_W_per_m_K": {"a": 3.0, "b": 3.9, "c": 2.9}, "isotopically_pure_conductivity_W_per_m_K": 3.3, "conductivity_in_100_nm_grains_W_per_m_K": 2.6, "conductivity_by_axis_within_one_100_nm_grain_W_per_m_K": {"a": 2.4, "b": 3.1, "c": 2.3}, "frequency_below_which_heat_is_carried_in_100_nm_grains_cm-1": {"50%": 66, "90%": 185}, "percent_of_heat_by_the_lowest_three_branches_in_100_nm_grains": 67, "lattice_thermal_diffusivity_mm2_per_s": 1.1, "isochoric_heat_capacity_MJ_per_m3_K": 3.07, "heat_carriers": {"median_free_path_nm": 29, "median_speed_km_per_s": 3.3, "median_lifetime_ps": 6.4, "percent_of_heat_capacity_that_carries_half_the_heat": 0.42}, "frequency_below_which_heat_is_carried_cm-1": {"50%": 61, "90%": 148}, "percent_of_heat_by_frequency_cm-1": {"0 to 50": 35, "50 to 100": 50, "100 to 150": 5, "150 to 200": 3, "200 to 250": 1, "250 to 300": 1, "over 300": 4}, "percent_of_heat_by_branch": {"1": 29, "2": 29, "3": 16, "4": 5, "5": 5, "6": 1, "7 to 132": 15}, "modes_that_carry_the_most_heat": [{"branch": 2, "at": "q = (0, 1/7, 0)", "equivalent_wavevectors": 2, "frequency_cm-1": 27, "speed_km_per_s": 3.7, "lifetime_ps": 38, "percent_of_heat": 4.1}, {"branch": 3, "at": "q = (0, 1/7, 0)", "equivalent_wavevectors": 2, "frequency_cm-1": 56, "speed_km_per_s": 7.4, "lifetime_ps": 9.3, "percent_of_heat": 4.0}, {"branch": 1, "at": "q = (0, 1/7, 0)", "equivalent_wavevectors": 2, "frequency_cm-1": 25, "speed_km_per_s": 3.3, "lifetime_ps": 40, "percent_of_heat": 3.5}, {"branch": 1, "at": "q = (0, 0, 1/3)", "equivalent_wavevectors": 2, "frequency_cm-1": 34, "speed_km_per_s": 4.3, "lifetime_ps": 16, "percent_of_heat": 3.5}, {"branch": 2, "at": "q = (0, 0, 1/3)", "equivalent_wavevectors": 2, "frequency_cm-1": 34, "speed_km_per_s": 3.5, "lifetime_ps": 23, "percent_of_heat": 3.3}, {"branch": 2, "at": "q = (1/5, 0, 0)", "equivalent_wavevectors": 2, "frequency_cm-1": 35, "speed_km_per_s": 3.3, "lifetime_ps": 24, "percent_of_heat": 3.2}, {"branch": 5, "at": "q = (0, 1/7, 1/3)", "equivalent_wavevectors": 4, "frequency_cm-1": 81, "speed_km_per_s": 5.8, "lifetime_ps": 4.7, "percent_of_heat": 3.0}, {"branch": 1, "at": "q = (0, 1/7, 1/3)", "equivalent_wavevectors": 4, "frequency_cm-1": 40, "speed_km_per_s": 3.6, "lifetime_ps": 12, "percent_of_heat": 2.9}], "heat_capacity_weighted_anharmonic_linewidth_percent_of_frequency": 3.2, "cubic_forces_at_classical_thermal_displacements_percent_of_harmonic": 20, "four_phonon_percent_of_heat_carrying_phonons_scattering": 10, "tunnelling_percent_of_conductivity": 21}, "structure": {"cell": {"a": 7.238, "b": 6.536, "c": 12.754, "beta": 117.55}, "sites": [["Nd", "4e", 0.2363, 0.1473, 0.4741], ["Al", "4e", 0.2133, 0.103, 0.7301], ["Ge", "4e", 0.2093, 0.6571, 0.4508], ["Ge", "4e", 0.3018, 0.59, 0.7197], ["O", "4e", 0.0046, 0.6622, 0.9149], ["O", "4e", 0.1606, 0.6814, 0.1873], ["O", "4e", 0.2023, 0.051, 0.8644], ["O", "4e", 0.2237, 0.1156, 0.277], ["O", "4e", 0.2473, 0.5026, 0.5736], ["O", "4e", 0.407, 0.6763, 0.9761], ["O", "4e", 0.4283, 0.1216, 0.6979]], "relaxed_in": "r²SCAN", "starting_structure": "a calculated one from the Materials Project"}, "ground_state": {"method": "r²SCAN", "program": "our DFT code", "energy_above_hull_meV_per_atom": 0, "magnetic_order_without_4f_moments": "none"}, "notes_on_the_results": {"notes": ["The conductivity would be 9% higher without four-phonon scattering, and unchanged in the relaxation-time approximation.", "Our own correction for the longest sound waves, which phono3py's mesh samples poorly, gives 17% of the conductivity.", "The grains' walls are taken to scatter every phonon. The conductivity in grains includes 0.71 W/(m K) of tunnelling, which was calculated again with the walls' scattering added to the modes' widths. The values by axis within one grain include tunnelling.", "Tunnelling isn't calculated again for the mean values without four-phonon scattering and with one isotope of each element, but is held at 0.71 W/(m K).", "By the fitted force constants, the lowest optical mode at Γ is 86 cm⁻¹, moving the atoms mostly along a, with 70% of its kinetic energy on Nd, 17% on Ge (17% on Ge1) and 12% on O; and the lowest mode of the waves that double the cell, at q = (0, 0, 1/2), is 50 cm⁻¹, moving the atoms mostly along a, with 38% of its kinetic energy on Nd, 32% on Ge (16% on Ge2 and 15% on Ge1) and 24% on O. A mode can be low because its atoms are heavy, so these shares needn't show which atom is held most loosely.", "A separate calculation of its harmonic spectrum, by frozen waves, found no imaginary mode at its own wavevectors."]}, "run_times": {"this_property": ["Drawing of randomly displaced supercells: 7 s on 4 vCPUs (AMD EPYC).", "Our DFT code, r²SCAN single point, 74 runs: from 14 s (132 atoms, 2 k-points) to 3.1 min (220 atoms, 6 k-points) on 16 vCPUs (Intel Xeon), summing to 54 min.", "Our DFT code, r²SCAN DFPT permittivity and Born charges with their ground state (44 atoms, 18 k-points, 4×4×4 k-mesh for the field's response in a reduced basis): 13 min on 16 vCPUs (Intel Xeon).", "phono3py and FourPhonon, phonon Boltzmann transport with three-phonon scattering and randomly sampled four-phonon processes, after a fit of force constants to given forces (44 atoms, 105 three-phonon q-points): 19 min on 16 vCPUs (AMD EPYC).", "Together these used 23 vCPU-hours."]}}